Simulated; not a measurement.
{"formula": "Sr2Pd4GaSn3", "space_group": "P-4m2", "property": "plasma frequency and Fermi velocity", "method": {"name": "r²SCAN", "program": "The DFT code and BoltzTraP2 26.3.1", "known_error": "In our tests on 28 metals, its plasma frequencies missed the measured ones by 13% in the median and were mostly too high, most of all in the magnets Fe and FeSn, at 1.7 and 2.6 times the measured."}, "notes": ["BoltzTraP2 interpolated the bands from 594 irreducible k-points. The sums over the Fermi surface are at 300 K, without spin–orbit coupling. The plasma frequency is Drude's, unscreened. All electrons are taken to have one mean free path λ, which isn't calculated. Correlations that make electrons heavier are left out."], "structure": {"cell": {"a": 4.594, "c": 10.672}, "sites": [["Sr", "2g", 0, 0.5, 0.2504], ["Pd", "1a", 0, 0, 0], ["Pd", "1b", 0.5, 0.5, 0], ["Pd", "2g", 0, 0.5, 0.623], ["Ga", "1c", 0.5, 0.5, 0.5], ["Sn", "1d", 0, 0, 0.5], ["Sn", "2g", 0, 0.5, 0.8739]], "relaxed_in": "r²SCAN", "starting_structure": "a calculated one from the Alexandria database"}, "values": {"plasma_frequency_eV": 4.79, "rms_fermi_velocity_1e5_m_per_s": 6.25, "resistivity_times_mean_free_path_1e-16_ohm_m2": 13.8, "lowest_plasma_frequency_eV": 3.7, "highest_plasma_frequency_eV": 5.25, "resistivity_times_mean_free_path_along_best_axis_1e-16_ohm_m2": 11.1, "resistivity_times_mean_free_path_along_worst_axis_1e-16_ohm_m2": 27.0}, "ground_state": {"method": "r²SCAN", "program": "dft", "energy_above_hull_meV_per_atom": 26, "magnetic_order": "none"}, "notes_on_the_results": {"notes": ["The plasma frequency is 5.25 eV in the ab plane and 3.70 along c, with a root mean square of 4.79. On their own k-mesh, these sums have 0.51 states per eV and atom at the Fermi level.", "The resistivity times λ is 11.1 × 10⁻¹⁶ Ω m² in the ab plane and 27.0 along c, with a harmonic mean of 13.8."]}, "run_times": {"this_property": ["r²SCAN single point with band energies (10 atoms, 196 k-points, bands at 40 k-points): 28 s on 4 vCPUs (AMD EPYC).", "r²SCAN single point with band energies, 6 runs (10 atoms, 196 k-points): from 15 s (bands at 228 k-points) to 45 s (bands at 320 k-points) on 16 vCPUs (AMD EPYC), summing to 3.2 min.", "BoltzTraP2, band interpolation and Boltzmann transport, 4 runs (10 atoms, 8 bands): from 5 s (40 irreducible k-points) to 9 s (594 irreducible k-points) on 4 vCPUs (AMD EPYC), summing to 31 s.", "Together these used 55 vCPU-minutes."]}}